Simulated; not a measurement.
{"formula": "BaB2S3O13", "space_group": "Pnma", "property": "vacancy", "of": {"defect": "Ba vacancy", "charge": 0}, "method": {"name": "r²SCAN supercell, relaxed in a fixed cell", "program": "dft", "known_error": "In 25 pure metals the vacancy's energy was 0.3 eV from the measured one on average and up to 1.1 eV off, and five vacancies other than O's in compounds with a gap were 0.2 to 1.1 eV too low; no alloy or metallic compound was checked, and of magnetic compounds only two oxides, whose O vacancies were 0.3 and 0.9 eV too high."}, "notes": ["It is in a supercell of 152 atoms that repeats every 8.9 Å.", "In the compound the chemical potential of Ba is at most its element's, and wherever it is lower, the vacancy costs less by as much.", "Only the neutral defect was calculated, though in a crystal with a gap a charged one may cost less.", "The remaining notes are on the crystal's structure and ground state.", "The gap in r²SCAN is typically 20 to 30% too narrow, by our tests."], "caution": "Some of these results are doubtful; see the notes after them.", "values": {"formation_energy_with_its_atom_put_in_its_element_eV": 13.08, "the_same_with_no_atom_moved_eV": 13.29, "element_as": "bcc Ba (space group Im-3m)", "change_of_net_moment_muB": 2.0}, "structure": {"cell": {"a": 17.283, "b": 12.519, "c": 4.438}, "sites": [["Ba", "4c", 0.2166, 0.25, 0.0256], ["B", "8d", 0.0816, 0.6502, 0.5624], ["S", "4c", 0.0449, 0.25, 0.6381], ["S", "8d", 0.1497, 0.564, 0.0566], ["O", "4c", 0.0473, 0.25, 0.96], ["O", "4c", 0.1218, 0.25, 0.5081], ["O", "4c", 0.3813, 0.25, 0.0319], ["O", "8d", 0.0013, 0.1526, 0.5199], ["O", "8d", 0.0808, 0.6067, 0.8793], ["O", "8d", 0.1215, 0.5654, 0.3826], ["O", "8d", 0.165, 0.0453, 0.9824], ["O", "8d", 0.2152, 0.6356, 0.0225]], "relaxed_in": "r²SCAN", "starting_structure": "a calculated one from the Materials Project"}, "ground_state": {"method": "r²SCAN", "program": "dft", "energy_above_hull_meV_per_atom": 0, "magnetic_order": "none"}, "notes_on_the_results": {"notes": ["Relaxing moves the nearest atoms: 10 O by between 0.04 Å inwards and 0.16 Å outwards.", "The crystal's gap in r²SCAN is 7.23 eV, and the vacancy leaves 2.0 empty states about 0.2 eV above the valence band. Its filled levels lie up to about 0.2 eV above the valence band.", "Many real oxides, nitrides and halides trap a hole on one or two anions beside a cation's vacancy, and a functional without exact exchange tends to spread it. So such a vacancy's empty levels may lie much deeper in the gap, and nothing here shows that it is a shallow acceptor.", "A learned potential (PET-OMat) gave DFT its first guess, and found no other low minimum by pushing the atoms around this vacancy. Four further starting structures for DFT had a new bond between two of the vacancy's anions. Those gave no clearly lower form."]}, "run_times": {"this_property": ["Choice of a supercell: 1 s on 16 vCPUs (Intel Xeon).", "The learned potential PET-OMat, relaxations of a supercell with a vacancy (151 atoms, 1 defect position): 3.9 min on 16 vCPUs (Intel Xeon).", "r²SCAN relaxation in a fixed cell, 11 runs (4 k-points): from 51 s (151 atoms, 12 steps) to 2.4 min (151 atoms, spin-polarised, 7 steps) on 16 vCPUs, summing to 15 min.", "r²SCAN single point, 23 runs: from 11 s (76 atoms, 24 k-points) to 3.0 min (151 atoms, 4 k-points, spin-polarised) on 16 vCPUs, summing to 43 min.", "r²SCAN single point (76 atoms, 8 k-points): 35 s on 4 vCPUs (Intel Xeon).", "Together these used 17 vCPU-hours.", "Its runs, timed or not, include those on the perfect crystal, but not any shared ones behind its element's energy."]}}